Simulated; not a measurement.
{"formula": "CaIn2Sb2", "space_group": "R-3m", "property": "phonon-limited electrical resistivity", "method": {"name": "An attempt at harmonic phonons and their coupling to the electrons by linear response in r²SCAN, without spin–orbit coupling, and then at the Boltzmann equation, whose result our own script scales to the converged plasma energy", "program": "dft"}, "notes": ["The second relaxation and the linear response have no dispersion forces."], "caution": "Some of these results are doubtful; see the notes after them.", "values": {"resistivity_300K_microohm_cm": null}, "structure": {"cell": {"a": 4.471, "c": 27.507}, "sites": [["Ca", "3a", 0, 0, 0], ["In", "6c", 0, 0, 0.4495], ["Sb", "6c", 0, 0, 0.263]], "relaxed_in": "r²SCAN+rVV10", "starting_structure": "a calculated one from the Alexandria database"}, "ground_state": {"method": "r²SCAN+rVV10", "program": "dft", "energy_above_hull_meV_per_atom": 0, "magnetic_order": "none"}, "notes_on_the_results": {"notes": ["No value is given. It is a semimetal or a poor metal, with a plasma energy of 0.9 eV in r²SCAN, whose few carriers depend too much on the functional and the mesh.", "The run's numbers follow all the same. They may be far off.", "The DFT code relaxed the crystal again in r²SCAN, where its volume is 1.7% larger. Linear response gave its harmonic phonons and their coupling to the electrons, on a mesh that stands for a supercell 14 Å wide. The electrons' smearing of 0.4 eV, with which the phonons were calculated, can hide a weak charge-density wave. For the sums over the Fermi surface, the phonons and their coupling were interpolated onto a much denser mesh.", "By the Boltzmann equation, phonons give a perfect crystal 122 μΩ cm at 300 K, as the inverse of its mean conductivity. It is 177 in the plane of a and b, and 74.8 along c.", "Carriers, in r²SCAN: a plasma energy of 0.94 eV, 0.04 states per eV per atom at the Fermi level, and a root mean square speed of 0.54 × 10⁶ m/s. The plasma energy is a root mean square over directions. It is 0.768 in the plane of a and b, and 1.22 along c.", "Scattering: λ = 0.09, and λ_tr = 0.09 with each collision counted by how much it turns the current. Half of λ_tr comes from phonons under 5.7 meV. The lifetime, by Drude's formula, is 45.4 fs.", "In μΩ cm, the resistivity is 1207 λ_tr over the square of the plasma energy in eV, times 0.98 for how fully 300 K excites the phonons, and times 0.98 for the rest: the current favours the states that scatter least, and the bands change within kT of the Fermi level. With only the temperature and the phonons' excitation changed, as in Ziman's formula, it rises by 0.346% per K at 300 K, and falls to 25.3 μΩ cm at 77 K, where that formula errs high. Half of the resistivity at 77 K comes from phonons under 4.6 meV.", "The mean free path, weighted by the current, is 25.4 nm. A square wire 8 nm wide along c, the best of three directions at right angles, would have 219 μΩ cm, if its walls scatter every electron diffusely. Wires in other directions may differ: in our two tests on cubic metals, they gave up to 7% more in NiAl, and about twice as much in ReO₃.", "By Drude's formula, the resistivity is scaled from the plasma energy on the Fermi surface's mesh to the converged one. The mean free path isn't scaled, and its change with the mesh isn't given. With an eighth of the points on the mesh for the Fermi surface, the resistivity comes out 14% lower, and changes by up to 18% along single directions, and the wire's differs by 6%. That is usually mostly the coarser mesh's own error, and no error bar. The full mesh's density of states is within 3% of the converged one. The phonons' own mesh wasn't refined. At q = (0, 0, 1.5) and q = (0.5, 0, 0.5) in the reciprocal axes of the cell that is given, where a distortion would double the primitive cell, the phonons are merely interpolated, so an instability there could be missed. Correcting the interpolated phonons on a finer mesh of k-points moves λ by an estimated 37%, so it is rougher than usual."], "on_the_method": {"known_error": "In our tests it gave 0.35 to 1.6 times the measured resistivities of 37 compounds, and typically 0.85 times. Those runs had passed the checks that this one failed."}}, "run_times": {"this_property": ["r²SCAN single point, 2 runs (5 atoms): 5 s (50 k-points) and 15 s (722 k-points) on 4 vCPUs (Intel Xeon).", "r²SCAN relaxation, 2 runs (5 atoms, 5 steps): 11 s (338 k-points) and 15 s (196 k-points) on 4 vCPUs (Intel Xeon).", "r²SCAN DFPT electron–phonon coupling with its ground state, Boltzmann resistivity and Eliashberg equations (5 atoms, 128 k-points, 16-point q-mesh, 3,456-point fine k- and q-mesh): 14 min on 16 vCPUs (AMD EPYC).", "Together these used 3.7 vCPU-hours."]}}